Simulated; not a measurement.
{"formula": "AgZn3InS5", "space_group": "P1", "property": "surface energy and band edges", "of": {"face": "(0 3 -1)", "terminations": ["ZnS (out of AgZn3InS5), with Ag0.5Zn1.5InS3 (out of AgZn3InS5) at 1.97 Å and AgZn3InS5 at 3.94 Å beneath it as cut", "Ag0.5Zn1.5S2 (out of AgZn3InS5), with AgZn2InS4 (out of AgZn3InS5) at 1.97 Å and AgZn3InS5 at 3.94 Å beneath it as cut"]}, "method": {"name": "r²SCAN on a slab", "program": "dft"}, "notes": ["The cut isn't flat, but goes round some atoms.", "The cut breaks 6.4 Zn–S (2.30 to 2.40 Å) and 2.7 Ag–S (2.53 to 2.57 Å) bonds per nm², for the two new faces together.", "The slab's two sides differ, so its energy and stress are their means, and any pair of numbers is in the order of the terminations.", "The slab is bare and stoichiometric. A learned potential (PET-OMat) chose its cut.", "The remaining notes are on the crystal's structure and ground state.", "r²SCAN puts Cu's and Ag's filled d levels too high, so such a compound's gap is typically 0.6 to 1.1 eV too narrow, and can close."], "caution": "Some of these results are doubtful; see the notes after them.", "values": {"mean_surface_energy_J_per_m2": null, "ionisation_energy_eV": null, "electron_affinity_eV": null}, "structure": {"cell": {"a": 6.433, "b": 6.788, "c": 10.397, "alpha": 70.84, "beta": 89.95, "gamma": 89.91}, "sites": [["Ag", "1a", 0, 0, 0], ["Ag", "1a", 0.498, 0.5224, 0.6046], ["Zn", "1a", 0.0013, 0.1942, 0.5921], ["Zn", "1a", 0.4951, 0.9396, 0.7926], ["Zn", "1a", 0.4966, 0.3366, 0.0077], ["Zn", "1a", 0.496, 0.1272, 0.4069], ["Zn", "1a", 0.9893, 0.3921, 0.2111], ["Zn", "1a", 0.9945, 0.8012, 0.4052], ["In", "1a", 0.4966, 0.7371, 0.1987], ["In", "1a", 0.9962, 0.603, 0.803], ["S", "1a", 0.3585, 0.8151, 0.3969], ["S", "1a", 0.3602, 0.1768, 0.5982], ["S", "1a", 0.3605, 0.3867, 0.2072], ["S", "1a", 0.3802, 0.6019, 0.8181], ["S", "1a", 0.3932, 0.0177, 0.9891], ["S", "1a", 0.8579, 0.9498, 0.785], ["S", "1a", 0.8591, 0.3456, 0.0143], ["S", "1a", 0.8622, 0.1266, 0.4004], ["S", "1a", 0.8807, 0.7168, 0.2165], ["S", "1a", 0.8926, 0.5239, 0.596]], "relaxed_in": "r²SCAN", "starting_structure": "a calculated one from the Materials Project", "slab": {"atoms": 180, "thickness_A": 17.6, "surface_cell": {"a": 6.43, "b": 34.03, "gamma": 90.1}}}, "ground_state": {"method": "r²SCAN", "program": "dft", "energy_above_hull_meV_per_atom": 15, "magnetic_order": "none"}, "notes_on_the_results": {"notes": ["As cut, the slab has an electric field inside, from a polar cut or from charge that passes between its sides, and it wasn't relaxed. Another termination of this face needn't have one. Such a field tilts a slab's levels, and makes its energy depend on its thickness. So its figures are unreliable, and none is given as a value."], "on_the_method": {"known_error": "None applies, since it gives no value."}}, "run_times": {"this_property": ["The learned potential PET-OMat, first guess at the structure, which DFT may not use (20 atoms): 9 s on 4 vCPUs (Intel Xeon).", "The learned potential PET-OMat, screening and relaxations of candidate slabs, 6 runs (at most 128 atoms): from 60 s (1 face) to 9.8 min (19 faces) on 16 vCPUs, summing to 18 min.", "r²SCAN single point, 27 runs: from 15 s (20 atoms, 36 k-points) to 9.8 min (100 atoms, 36 k-points, cell with vacuum) on 16 vCPUs (AMD EPYC), summing to 66 min.", "r²SCAN single point, 2 runs (20 atoms, 32 k-points): 22 to 39 s each on 4 vCPUs (Intel Xeon 6975P-C).", "r²SCAN single point, 2 runs (180 atoms, 18 k-points, cell with vacuum): 8.4 to 10 min each on 32 vCPUs (AMD EPYC).", "r²SCAN relaxation in a fixed cell, 2 runs (3 k-points, cell with vacuum, 5 steps): 61 s (80 atoms) and 98 s (120 atoms) on 16 vCPUs (AMD EPYC).", "r²SCAN single point with band energies (120 atoms, 8 k-points, bands at 11 k-points, cell with vacuum): 5.3 min on 16 vCPUs (AMD EPYC).", "r²SCAN single point with band energies, 2 runs (20 atoms, bands at 1 k-point): 22 s (18 k-points) and 26 s (24 k-points) on 4 vCPUs (AMD EPYC).", "HSE06 single point (20 atoms, 24 k-points): 32 s on 32 vCPUs (Intel Xeon).", "HSE06 single point (80 atoms, 2 k-points, cell with vacuum): 33 min on 16 vCPUs (AMD EPYC).", "Together these used 44 vCPU-hours.", "These runs were for 11 cuts of its faces together."]}}